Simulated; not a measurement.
{"formula": "Na2LaCeSe4", "space_group": "P2/m", "property": "relaxed structure and formation energy", "method": {"name": "r²SCAN+rVV10", "program": "dft"}, "notes": ["A learned potential took the relaxation's first steps, and DFT finished it. No distortion of lower symmetry was looked for, except any that an order of spins or orbitals brings, so the crystal may be unstable against one.", "The hull is built from a list of measured and predicted phases of these elements, in the same method. Most of those were relaxed by a learned potential and then loosely by DFT, which in a few left the potential's cell as it was.", "A label such as Na1 counts that element's sites, in the structure's order.", "The formation energy is relative to bcc Na, double hcp La, fcc Ce and trigonal Se.", "Our list of phases has no other structure of this formula, so none was compared.", "r²SCAN leaves the 4f electron of trivalent Ce at the Fermi level, which can make an insulator a metal. A partly filled 4f shell has several states in r²SCAN, and a calculation can end in one that is up to 0.1 eV per atom above the lowest.", "Its gap is called direct or indirect in the zone of the magnetic cell, which is twice as large as the crystal's primitive cell and folds its bands.", "r²SCAN+rVV10 can choose the wrong magnetic order, or give one to a crystal that really has none.", "The moment on Ce is the spin alone, without the orbital moment, which opposes the spin and is usually larger."], "caution": "Some of these results are doubtful; see the notes after them.", "structure": {"cell": {"a": 7.285, "b": 4.327, "c": 7.494, "beta": 110.07}, "sites": [["Na", "1a", 0, 0, 0], ["Na", "1f", 0, 0.5, 0.5], ["La", "1e", 0.5, 0.5, 0], ["Ce", "1g", 0.5, 0, 0.5], ["Se", "2m", 0.2583, 0, 0.7503], ["Se", "2n", 0.2594, 0.5, 0.2554]], "relaxed_in": "r²SCAN+rVV10", "before_relaxation": {"source": "a calculated one from the Alexandria database", "space_group": "P2/m", "cell": {"a": 7.393, "b": 4.349, "c": 7.529, "beta": 109.84}, "sites": [["Na", "1a", 0, 0, 0], ["Na", "1f", 0, 0.5, 0.5], ["La", "1e", 0.5, 0.5, 0], ["Ce", "1g", 0.5, 0, 0.5], ["Se", "2m", 0.2627, 0, 0.7513], ["Se", "2n", 0.2641, 0.5, 0.2579]]}}, "values": {"formation_energy_eV_per_atom": -1.98, "energy_above_hull_meV_per_atom": 0, "cohesive_energy_eV_per_atom": 4.69, "band_gap_eV": 1.0, "gap_is_direct": true, "least_direct_gap_eV": 1.0, "density_g_per_cm3": 4.8, "volume_Å3_per_atom": 27.73, "magnetic_order": "antiferromagnetic", "kind_of_order_is_decided_in_this_method": false, "net_moment_μB_per_formula_unit": 0.0, "dimensions_of_bonding": 3, "is_polar": false, "nearest_neighbours_Å": {"Ce–Se": 2.98, "La–Se": 3.0, "Na–Se": 3.05}, "neighbours": {"Na1": "6 Se (4 at 3.07 and 2 at 3.08 Å) [NaSe₆ octahedron]", "Na2": "6 Se at 3.05 Å [NaSe₆ octahedron]", "La": "6 Se (4 at 3.00 and 2 at 3.01 Å) [LaSe₆ octahedron]", "Ce": "6 Se at 2.98 Å [CeSe₆ octahedron]", "Se1": "1 Ce at 2.98 Å, 2 La at 3.00 Å and 3 Na (2 at 3.05 and 1 at 3.08 Å)", "Se2": "2 Ce at 2.98 Å, 1 La at 3.01 Å and 3 Na (1 at 3.05 and 2 at 3.07 Å)"}, "lowest_mixture_of_other_formulas": [{"formula": "NaCeSe2", "space_group": "R-3m", "share_of_atoms": 0.5, "formation_energy_eV_per_atom": -1.948, "structure_is_from": "the Materials Project"}, {"formula": "NaLaSe2", "space_group": "R-3m", "share_of_atoms": 0.5, "formation_energy_eV_per_atom": -2.013, "structure_is_from": "the Materials Project"}], "energy_above_that_mixture_meV_per_atom": 0}, "notes_on_the_results": {"notes": ["The lowest orders that were compared lie within 1 meV per magnetic atom of each other, so in this method the crystal would order only below about 10 K, if at all, unless other pairs of spins couple more strongly.", "Through its 6 Se, Na1 shares edges with 6 Na, 4 La and 2 Ce, and corners with 6 Ce. Through its 6 Se, Na2 shares edges with 6 Na, 2 La and 4 Ce, and corners with 6 La. Through its 6 Se, La shares edges with 6 Na, 2 La and 4 Ce, and corners with 6 Na. Through its 6 Se, Ce shares edges with 6 Na, 4 La and 2 Ce, and corners with 6 Na.", "The magnetic order is undecided, since the lowest states are too close to rank with confidence.", "The gap depends on the order: in r²SCAN+rVV10 and on the same k-points, another state, with a net moment of 1.0 μB per formula unit, has a gap that is 0.07 eV narrower.", "Beside the open 4f shell of trivalent Ce, the gap in r²SCAN+rVV10 usually opens at the 4f levels, and one of this size was typically a third of HSE06's in our tests."], "on_the_method": {"known_error": "On compounds with a large volume per atom in our tests, it missed measured formation enthalpies by 0.06 eV per atom and volumes by 1.7% on average. Its competing phases and elements may have used any of our builds. Put on one zero, their energies agreed within 0.13 meV per atom in nine of ten, but about one magnetic run in fifty ended in another state."}}, "run_times": {"relaxation_and_ground_state": ["The learned potential PET-MAD, first guess at the structure, which DFT may not use (8 atoms): 12 s on 4 vCPUs (AMD EPYC).", "r²SCAN+rVV10 single point, 6 runs (8 atoms, spin-polarised): from 38 s (54 k-points, light settings) to 97 s (48 k-points) on 4 vCPUs (Intel Xeon), summing to 5.3 min.", "r²SCAN+rVV10 single point, 11 runs (spin-polarised): from 8 s (16 atoms, 24 k-points, light settings) to 2.2 min (16 atoms, 90 k-points) on 16 vCPUs, summing to 6.9 min.", "r²SCAN+rVV10 relaxation (8 atoms, 96 k-points, spin-polarised, 6 steps): 1.8 min on 16 vCPUs (Intel Xeon).", "r²SCAN+rVV10 single point (8 atoms, 54 k-points, light settings): 11 s on 4 vCPUs (Intel Xeon).", "r²SCAN+rVV10 single point with band energies, 2 runs (16 atoms, 90 k-points, spin-polarised): 1.7 min (bands at 29 k-points) and 3.1 min (bands at 70 k-points) on 16 vCPUs (Intel Xeon).", "Together these used 4.0 vCPU-hours."]}}